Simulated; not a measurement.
{"formula": "CaCr2(P2O7)2", "space_group": "P1", "property": "band gap", "method": {"name": "HSE06, without phonons or spin–orbit coupling", "program": "dft", "known_error": "In our tests on 44 magnetic insulators of 3d metals, HSE06 missed the measured gap, mostly an edge of absorption, by 0.7 eV on average, and was usually too wide."}, "notes": ["Whether the gap is direct is judged in the zone of the magnetic cell, which is twice as large as the crystal's primitive cell and folds its bands.", "Excitations within a partly filled d shell can absorb light far below this gap.", "The remaining notes are on the crystal's structure and ground state.", "r²SCAN+U can choose the wrong magnetic order, or give one to a crystal that really has none."], "caution": "The crystal's structure or ground state is in some doubt; see the notes after the results.", "values": {"band_gap_eV": 4.42, "gap_type": "direct", "least_direct_gap_eV": 4.42, "sizes_of_the_largest_moments_within_atomic_spheres_μB": {"Cr": 2.45}}, "structure": {"cell": {"a": 6.924, "b": 6.311, "c": 6.276, "alpha": 82.14, "beta": 86.53, "gamma": 65.06}, "sites": [["Ca", "1a", 0.1058, -0.0685, 0.0736], ["Cr", "1a", 0.4111, 0.2113, 0.2358], ["Cr", "1a", 0.9873, 0.3667, 0.5239], ["P", "1a", 0.4342, 0.0797, 0.7537], ["P", "1a", 0.5484, 0.6293, 0.2782], ["P", "1a", 0.8425, 0.9439, 0.4922], ["P", "1a", 0.9493, 0.4965, 1.0077], ["O", "1a", -0.0252, 0.6882, 0.4615], ["O", "1a", 0.0169, 0.6866, 0.9353], ["O", "1a", 0.0776, 0.3265, 0.2088], ["O", "1a", 0.3139, 0.2405, 0.5475], ["O", "1a", 0.3566, 0.8961, 0.8263], ["O", "1a", 0.4139, 0.893, 0.2785], ["O", "1a", 0.3924, 0.5334, 0.2212], ["O", "1a", 0.4377, 0.2273, 0.9243], ["O", "1a", 0.6754, 0.9542, 0.6757], ["O", "1a", 0.68, 0.5034, 0.477], ["O", "1a", 0.7095, 0.6041, 0.0812], ["O", "1a", 0.7202, 0.0776, 0.2824], ["O", "1a", 0.9636, 0.3343, 0.842], ["O", "1a", 0.9883, 0.0525, 0.5456]], "relaxed_in": "r²SCAN+U (U = 1 eV on Cr)", "starting_structure": "a calculated one from the Materials Project"}, "ground_state": {"method": "r²SCAN+U", "program": "dft", "energy_above_hull_meV_per_atom": 19, "band_gap_eV": 2.88, "magnetic_order": "antiferromagnetic"}, "notes_on_the_results": {"notes": ["The remaining notes are on the crystal's structure and ground state.", "The crystal's relaxation moved far from the starting structure."]}, "run_times": {"this_property": ["HSE06 single point with band energies (42 atoms, 18 k-points, bands at 6 k-points, spin-polarised): 2.0 min on 16 vCPUs (AMD EPYC)."]}}